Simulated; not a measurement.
{"material": "amorphous SiO₂/largely crystalline HfO₂ with an oxide layer of 75% Sn and 25% Al", "family": "dipole layers between amorphous silica and largely crystalline hafnia", "design": {"dopant": "Sn", "codopant": "Al", "share": 25}, "added_cations_1e14_per_cm2": {"Al": 1.81, "Sn": 5.44}, "method": "Learned potentials made this structure. NEP89 quenched the two films, and PET-MAD relaxed them, and then, with every mass set to 25 u, melted the middle of the stack at 5000 K, held it at 3200 K for 4.5 ps, cooled it to 1400 K in 9 ps and then to 100 K, and relaxed it. r²SCAN at 500 eV (PAW, Γ point, dipole correction) then relaxed it for up to 12 steps, towards 0.12 eV/Å. Atoms tagged 0 stayed where the potentials put them, and those tagged 2 moved as one body. The undoped stacks' and crystalline oxides' values were calculated beforehand in the DFT code, with the same PAW files. A threshold shift is the vacuum step of a blank, which is the same stack with a layer of HfO₂, less this stack's.", "check_against_measurements": "This method missed its check: for six elements, differences between mean shifts were 0.32 V off, where 0.25 was allowed and predicting no change gives 0.44. That supports a large change's direction, and not its size. The other quantities are unchecked. Measured with Al alone, in other stacks: +40 mV for each 10¹⁴/cm² (Suarez-Segovia et al., IEEE Electron Device Letters), and +0.12 V for 0.56 nm of its oxide (Zheng et al., IEEE Transactions on Electron Devices, 2022). No measured shift was compared for Sn.", "limits": "There is no silicon channel, gate metal or fixed charge, and the layer was put at the interface by hand. The potentials have no explicit long-range electrostatics. PET-MAD's energies favour large dipoles more than r²SCAN's do, so it probably exaggerates differences between layers. The slab's free faces can set its gap. The melt's height is fixed by an assumed volume for each oxide, which the added thickness mostly repeats.", "note": "This is one small glass. Its step scatters from glass to glass by 0.6 to 1.2 V, depending on the layer, so only the mean of many is a prediction. A state's shares are as the DFT code divides it among the atoms, and another division would give other shares.", "zero_of_the_shifts": "The blank only adds HfO₂ to HfO₂, which should shift nothing, yet its vacuum step lies 0.26 ± 0.05 V from that of the stack with no layer, for an unknown cause. So the zero of these shifts is unsure by about that much, and those from the blank were mostly more negative than the measured ones.", "threshold_shift_of_all_cells_V": {"mean": 0.015, "standard_error": 0.067, "cells": 117, "mean_from_the_stack_with_no_layer": 0.282}, "r2SCAN": {"vacuum_step_hafnia_less_silica_eV": -2.243, "slab_gap_eV": 1.707, "highest_filled_state_shares": {"O": 0.96, "Si": 0.02, "Hf": 0.0, "Al": 0.0, "Sn": 0.01}, "lowest_empty_state_shares": {"O": 0.53, "Si": 0.02, "Hf": 0.02, "Al": 0.01, "Sn": 0.43}, "threshold_shift_V": 0.952, "largest_force_left_eV_per_angstrom": 0.114, "dopants": {"Al": {"effective_coordination_number": 4.82, "oxygen_bond_angstrom": 1.858, "share_of_its_oxygens_on_Si": 0.12, "share_of_its_oxygens_on_Hf": 0.62}, "Sn": {"effective_coordination_number": 4.56, "oxygen_bond_angstrom": 2.001, "share_of_its_oxygens_on_Si": 0.4, "share_of_its_oxygens_on_Hf": 0.52}}, "Si_O_Si_bridges": 42, "oxygens_on_one_Si": 12, "O_O_bonds": 0}, "structure_from_the_learned_potentials": {"cell_angstrom": [10.5, 10.5, 29.0], "elements": "O Si O Si O O O Si Si Si Si O O O O O O O Si O O O O O O O O Si Si O O O Si Si Si Si O O O O O Si O Si Si O O Si O O O Si Si Si O O Si O O O O O O O O O O Si Si O O Si O O O Hf Hf O O O O Hf Hf O O Hf O O O Hf Hf O Hf O O O O O O Hf Hf Hf O Hf Hf O O O O O O O O O Hf Hf Hf O O O O Hf Hf O O O Hf O O Hf O Hf Hf O Hf O O O O Hf O O O O Al O O O O O O Sn Sn Sn Sn O O Al O O Sn O O O O O Sn", "tags": "00011100100010000111001100100010110000110000111000011111110011111011111012211122112222122111112111222211121111111112222122222211112121212212222211111111111111111111111", "positions_angstrom": [[5.39, 8.342, 5.778], [2.246, 3.444, 5.862], [2.34, 6.485, 7.846], [3.646, 9.001, 10.804], [9.131, 5.204, 10.627], [6.524, 1.417, 12.384], [1.194, 2.421, 5.144], [0.856, 8.887, 6.36], [7.84, 4.403, 10.074], [4.861, 2.137, 6.476], [2.404, 6.354, 6.217], [0.125, 1.775, 7.469], [9.557, 9.489, 10.357], [1.341, 10.381, 5.923], [5.27, 7.155, 8.094], [6.27, 3.005, 6.488], [5.158, 4.375, 8.337], [3.321, 3.709, 10.072], [2.01, 0.935, 10.891], [4.366, 7.927, 14.693], [3.773, 2.955, 5.569], [7.704, 4.504, 8.372], [9.144, 0.461, 12.531], [5.016, 6.383, 12.534], [3.962, 6.274, 5.848], [1.108, 8.76, 7.958], [2.532, 8.06, 10.058], [6.443, 4.4, 7.341], [5.823, 9.786, 6.392], [7.312, 9.922, 5.803], [7.28, 0.338, 10.096], [1.628, 7.661, 5.622], [6.436, 5.62, 12.541], [6.54, 3.46, 14.939], [0.986, 2.712, 8.449], [5.941, 8.342, 8.949], [6.418, 5.698, 6.349], [5.719, 9.681, 8.02], [1.056, 10.395, 11.667], [10.097, 8.461, 12.768], [4.353, 1.982, 8.028], [0.433, 1.247, 5.966], [5.031, 0.62, 5.918], [8.786, 10.09, 6.356], [10.048, 9.802, 11.887], [3.803, 8.909, 12.419], [3.315, 0.06, 10.475], [1.553, 7.498, 8.86], [9.752, 8.802, 6.092], [9.444, 0.815, 5.504], [1.853, 4.984, 5.527], [2.562, 3.737, 11.544], [0.162, 5.111, 10.176], [4.723, 9.215, 13.742], [6.852, 4.322, 16.287], [2.263, 2.173, 11.896], [6.862, 1.714, 10.854], [5.527, 2.382, 10.224], [0.121, 3.906, 9.097], [8.699, 10.322, 7.971], [7.522, 8.316, 9.248], [6.67, 5.085, 10.99], [6.453, 4.406, 13.62], [0.442, 6.582, 9.553], [1.464, 1.637, 9.543], [2.088, 3.343, 7.461], [1.229, 4.658, 11.292], [8.284, 9.771, 9.434], [4.552, 3.12, 9.199], [7.997, 2.837, 10.484], [7.744, 2.373, 14.763], [5.295, 6.881, 6.492], [3.804, 8.276, 17.728], [7.697, 0.544, 23.852], [7.369, 9.294, 22.038], [4.61, 5.767, 19.76], [7.092, 0.612, 18.253], [0.741, 7.528, 20.24], [10.138, 0.549, 23.801], [4.84, 9.3, 21.842], [5.491, 1.918, 17.976], [1.951, 4.126, 18.743], [1.006, 4.044, 22.327], [2.446, 4.043, 23.854], [4.887, 7.549, 23.8], [8.842, 5.794, 23.427], [0.508, 2.584, 18.277], [7.697, 4.044, 23.856], [2.119, 2.294, 22.039], [9.644, 2.308, 19.702], [7.395, 7.601, 18.39], [1.023, 9.127, 15.163], [7.83, 7.925, 14.587], [8.928, 9.038, 17.736], [2.447, 0.543, 23.853], [3.975, 5.498, 15.599], [1.114, 9.208, 18.348], [0.682, 0.615, 20.122], [7.369, 2.295, 22.04], [3.591, 5.793, 23.428], [3.592, 9.292, 23.427], [6.256, 4.045, 22.328], [0.725, 5.845, 18.278], [9.796, 5.825, 19.732], [9.985, 9.312, 19.634], [2.119, 9.294, 22.039], [3.436, 4.041, 20.168], [6.038, 7.456, 20.205], [5.81, 6.092, 18.108], [0.696, 4.137, 20.29], [8.416, 5.836, 18.167], [5.941, 4.02, 19.851], [8.751, 7.656, 19.925], [9.65, 7.552, 15.346], [4.442, 2.176, 19.678], [1.005, 0.544, 22.328], [8.843, 2.295, 23.429], [10.138, 4.049, 23.797], [10.092, 2.301, 21.843], [6.192, 9.258, 18.418], [7.697, 7.544, 23.853], [1.006, 7.544, 22.325], [8.842, 9.294, 23.428], [2.446, 7.543, 23.851], [10.09, 9.303, 21.841], [10.09, 5.803, 21.842], [4.653, 9.195, 19.692], [3.418, 0.292, 19.487], [8.693, 4.101, 19.952], [2.07, 7.432, 18.632], [2.119, 5.793, 22.039], [1.662, 0.812, 18.179], [6.256, 7.544, 22.327], [4.16, 0.082, 14.384], [6.256, 0.544, 22.327], [3.426, 7.54, 20.138], [7.369, 5.793, 22.041], [10.138, 7.549, 23.798], [2.971, 2.471, 18.28], [3.592, 2.293, 23.429], [4.841, 2.3, 21.845], [4.887, 4.048, 23.8], [4.887, 0.546, 23.799], [4.84, 5.803, 21.843], [9.94, 9.384, 16.182], [5.93, 0.613, 20.172], [1.675, 6.644, 13.735], [3.315, 4.292, 12.813], [2.944, 0.587, 16.577], [5.084, 2.745, 15.081], [3.209, 5.7, 18.259], [4.815, 7.003, 16.502], [1.618, 0.571, 14.898], [7.248, 4.19, 18.225], [3.496, 6.024, 13.748], [5.106, 8.554, 10.287], [8.14, 2.385, 18.206], [0.489, 7.79, 14.129], [6.578, 0.306, 16.29], [6.384, 9.34, 13.674], [7.644, 0.646, 13.841], [7.55, 6.673, 13.099], [6.776, 7.56, 16.248], [8.691, 0.425, 19.652], [0.257, 0.464, 16.679], [8.646, 9.81, 14.975], [4.791, 1.106, 16.059]]}, "structure_after_r2SCAN": {"cell_angstrom": [10.5, 10.5, 29.0], "elements": "O Si O Si O O O Si Si Si Si O O O O O O O Si O O O O O O O O Si Si O O O Si Si Si Si O O O O O Si O Si Si O O Si O O O Si Si Si O O Si O O O O O O O O O O Si Si O O Si O O O Hf Hf O O O O Hf Hf O O Hf O O O Hf Hf O Hf O O O O O O Hf Hf Hf O Hf Hf O O O O O O O O O Hf Hf Hf O O O O Hf Hf O O O Hf O O Hf O Hf Hf O Hf O O O O Hf O O O O Al O O O O O O Sn Sn Sn Sn O O Al O O Sn O O O O O Sn", "tags": "00011100100010000111001100100010110000110000111000011111110011111011111012211122112222122111112111222211121111111112222122222211112121212212222211111111111111111111111", "positions_angstrom": [[5.39, 8.342, 5.778], [2.246, 3.444, 5.862], [2.34, 6.485, 7.846], [3.606, 9.058, 10.683], [9.127, 5.223, 10.636], [6.484, 1.486, 12.42], [1.194, 2.421, 5.144], [0.856, 8.887, 6.36], [7.81, 4.5, 10.04], [4.861, 2.137, 6.476], [2.404, 6.354, 6.217], [0.125, 1.775, 7.469], [9.602, 9.655, 10.342], [1.341, 10.381, 5.923], [5.27, 7.155, 8.094], [6.27, 3.005, 6.488], [5.158, 4.375, 8.337], [3.229, 3.676, 9.959], [1.993, 0.991, 10.93], [4.137, 8.312, 14.596], [3.773, 2.955, 5.569], [7.704, 4.504, 8.372], [9.137, 0.661, 12.466], [5.088, 6.715, 12.492], [3.962, 6.274, 5.848], [1.108, 8.76, 7.958], [2.51, 8.065, 10.048], [6.443, 4.4, 7.341], [5.823, 9.786, 6.392], [7.312, 9.922, 5.803], [7.282, 0.438, 10.109], [1.628, 7.661, 5.622], [6.487, 5.906, 12.323], [6.626, 3.734, 14.637], [0.986, 2.712, 8.449], [5.941, 8.342, 8.949], [6.418, 5.698, 6.349], [5.719, 9.681, 8.02], [1.092, 10.487, 11.885], [9.944, 8.586, 12.74], [4.353, 1.982, 8.028], [0.433, 1.247, 5.966], [5.031, 0.62, 5.918], [8.786, 10.09, 6.356], [10.006, 9.958, 11.881], [3.681, 8.971, 12.298], [3.236, 0.106, 10.385], [1.553, 7.498, 8.86], [9.752, 8.802, 6.092], [9.444, 0.815, 5.504], [1.853, 4.984, 5.527], [2.577, 3.762, 11.458], [0.15, 5.105, 10.169], [4.719, 9.345, 13.493], [6.774, 4.602, 16.001], [2.352, 2.204, 11.949], [6.81, 1.791, 10.878], [5.44, 2.412, 10.278], [0.121, 3.906, 9.097], [8.699, 10.322, 7.971], [7.511, 8.382, 9.336], [6.628, 5.359, 10.784], [6.556, 4.654, 13.33], [0.456, 6.583, 9.582], [1.335, 1.663, 9.638], [2.088, 3.343, 7.461], [1.2, 4.618, 11.3], [8.27, 9.85, 9.444], [4.534, 3.122, 9.17], [7.89, 2.968, 10.563], [7.894, 2.727, 14.559], [5.295, 6.881, 6.492], [3.654, 8.519, 17.359], [7.615, 0.766, 23.42], [7.286, 9.516, 21.607], [4.466, 5.996, 19.364], [7.151, 0.729, 17.925], [0.662, 7.824, 19.776], [10.055, 0.771, 23.37], [4.758, 9.522, 21.411], [5.514, 2.103, 17.585], [1.864, 4.332, 18.282], [0.924, 4.266, 21.896], [2.364, 4.265, 23.422], [4.805, 7.771, 23.369], [8.76, 6.016, 22.996], [0.46, 2.719, 17.832], [7.614, 4.266, 23.425], [2.037, 2.516, 21.608], [9.604, 2.54, 19.315], [7.245, 7.825, 18.035], [1.198, 8.972, 14.92], [7.893, 8.167, 14.318], [8.698, 9.542, 17.438], [2.364, 0.765, 23.422], [3.959, 5.713, 15.29], [0.763, 9.373, 17.633], [0.651, 0.777, 19.619], [7.287, 2.518, 21.609], [3.509, 6.016, 22.997], [3.51, 9.515, 22.996], [6.174, 4.268, 21.897], [0.618, 6.053, 17.863], [9.707, 6.058, 19.315], [9.864, 9.55, 19.253], [2.037, 9.516, 21.608], [3.334, 4.238, 19.7], [5.936, 7.729, 19.774], [5.683, 6.344, 17.759], [0.601, 4.316, 19.827], [8.289, 6.07, 17.814], [5.848, 4.215, 19.442], [8.665, 7.894, 19.495], [9.664, 7.699, 15.258], [4.403, 2.406, 19.26], [0.923, 0.766, 21.897], [8.76, 2.517, 22.998], [10.055, 4.272, 23.366], [10.009, 2.523, 21.412], [6.028, 9.502, 17.931], [7.615, 7.766, 23.422], [0.924, 7.766, 21.894], [8.76, 9.516, 22.996], [2.364, 7.765, 23.42], [10.008, 9.525, 21.41], [10.008, 6.025, 21.411], [4.542, 9.416, 19.276], [3.32, 0.544, 19.069], [8.608, 4.312, 19.532], [1.947, 7.655, 18.179], [2.037, 6.015, 21.608], [1.676, 1.067, 17.766], [6.174, 7.766, 21.896], [4.035, 0.344, 13.946], [6.173, 0.766, 21.896], [3.306, 7.759, 19.715], [7.287, 6.015, 21.61], [10.055, 7.771, 23.367], [2.954, 2.701, 17.766], [3.509, 2.515, 22.998], [4.759, 2.522, 21.414], [4.804, 4.27, 23.369], [4.805, 0.768, 23.368], [4.758, 6.025, 21.412], [10.084, 9.522, 16.0], [5.861, 0.817, 19.739], [1.594, 6.637, 13.422], [3.482, 4.429, 12.567], [3.161, 0.648, 16.284], [5.149, 3.006, 14.664], [3.08, 5.943, 17.847], [4.747, 7.247, 16.179], [2.134, 0.125, 14.649], [7.209, 4.362, 17.888], [3.458, 6.167, 13.451], [5.08, 8.613, 10.263], [8.117, 2.554, 17.814], [0.408, 7.731, 13.933], [6.631, 0.583, 15.78], [6.332, 9.459, 13.505], [7.719, 0.908, 13.857], [7.641, 6.922, 12.838], [6.73, 7.756, 15.898], [8.607, 0.691, 19.423], [0.618, 0.73, 15.869], [8.774, 9.994, 14.821], [4.879, 1.463, 15.746]]}, "run_times": ["melt and quench of 2 cells with the learned potential PET-MAD, 64 runs (167 atoms): 3,048 to 6,376 s each on 4 vCPUs (AMD EPYC, Intel Xeon).", "r²SCAN relaxation, 128 runs (167 atoms): 121 to 1,069 s each on 16 vCPUs (AMD EPYC, Intel Xeon).", "HSE06 single point, 2 runs (167 atoms): 649 to 962 s each on 16 vCPUs (Intel Xeon)."]}